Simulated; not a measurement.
{"formula": "ZnInGaTe2Se2", "space_group": "C2", "property": "spin–orbit splittings at the band edges", "method": {"name": "r²SCAN with spin–orbit coupling", "program": "dft", "known_error": "In our tests on 11 semiconductors with no atom heavier than tellurium, r²SCAN's split-off energies were typically 5% under the measured ones (in Carrier and Wei, arXiv:cond-mat/0403409), while its gaps are usually too narrow, and its spin splittings have had only one test against measurement (Sakano et al., arXiv:1205.3005)."}, "notes": ["The bands, and so the gap, were made self-consistent with spin–orbit coupling, with no atom moved.", "Coordinates of k are in the reciprocal axes of the conventional cell.", "The remaining notes are on the crystal's structure and ground state.", "The gap in r²SCAN+rVV10 is typically 20 to 30% too narrow, by our tests.", "With spin–orbit coupling a gap in r²SCAN+rVV10 is usually too narrow, so it needn't be nearer the real one than the gap without."], "caution": "Some of these results are doubtful; see the notes after them.", "values": {"r²SCAN_gap_without_the_coupling_eV": 1.35, "r²SCAN_gap_with_the_coupling_eV": 1.21, "valence_top_at": "Γ", "conduction_bottom_at": "near k = (1, 0, −0.51)", "valence_spin_splitting_meV": 0, "valence_spin_splitting_coefficient_α_eV_Å": 0.14, "conduction_spin_splitting_meV": 7, "conduction_spin_splitting_coefficient_α_eV_Å": 0.28}, "structure": {"cell": {"a": 8.259, "b": 11.351, "c": 5.954, "beta": 133.82}, "sites": [["Zn", "2a", 0, 0, 0], ["In", "2a", 0, 0.503, 0], ["Ga", "2b", 0, 0.7655, 0.5], ["Te", "4c", 0.2184, 0.1463, 0.4764], ["Se", "4c", 0.2372, 0.8701, 0.9943]], "relaxed_in": "r²SCAN+rVV10", "starting_structure": "a calculated one from the Open Quantum Materials Database"}, "ground_state": {"method": "r²SCAN+rVV10", "program": "dft", "energy_above_hull_meV_per_atom": 28, "magnetic_order": "none"}, "notes_on_the_results": {"notes": ["Without the coupling, the valence edge at Γ has three levels within 372 meV. With it, the second pair of levels there lies 256 meV lower than the first, and the third 811 meV lower. The closest fit to one threefold level has a split-off energy of 632 meV. That doesn't count as a value, since levels so far apart may be unrelated, and fit by chance.", "Without the coupling, the conduction edge isn't a threefold level that lies clear of the other bands, so it gets no split-off energy.", "Spins at the valence edge: the band's two branches lie within 1 meV of each other. Near Γ they part by 2αk, with a linear coefficient α of 0.14 eV Å roughly along [1 0 3], 0.05 along [2 0 1], and next to nothing at right angles to both. The spins point towards the point or away from it, in a radial pattern, one way where k lies along [1 0 1] and the other way where it lies across that. Their component along any one axis makes up at most 78% of their squared length, with each direction of k weighted by its splitting squared. Rashba's pattern makes up 8% of the spins' squared length, with the same weights.", "Spins at the conduction edge: the band's two branches lie 7.1 meV apart. The edge lies 0.013 Å⁻¹ from the zone-boundary point k = (1, 0, −0.5), where time reversal makes them meet, and 1.4 meV lower than the band there. Near that point they part by 2αk, with a linear coefficient α of 0.28 eV Å roughly along [2 0 3], 0.13 along [1 0 −2], and 0.07 at right angles to both. The spins mix Rashba's pattern with a radial one. Their component along any one axis makes up at most 79% of their squared length, with each direction of k weighted by its splitting squared. Rashba's pattern makes up 84% of the spins' squared length, with the same weights."]}, "run_times": {"this_property": ["r²SCAN single point, 2 runs (7 atoms): 15 s (48 k-points) and 21 s (200 k-points) on 4 vCPUs (AMD EPYC).", "r²SCAN single point with band energies, 2 runs (7 atoms, 48 k-points): 17 s (bands at 35 k-points) and 27 s (bands at 109 k-points) on 4 vCPUs (AMD EPYC).", "r²SCAN+SOC single point with band energies (7 atoms, 48 k-points, with a search for the band edges over many further k-points): 39 s on 16 vCPUs (AMD EPYC).", "Together these used 16 vCPU-minutes."]}}